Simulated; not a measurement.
{"formula": "La8AsSe3S4", "space_group": "R-3m", "property": "plasma frequency and Fermi velocity", "method": {"name": "r²SCAN+rVV10", "program": "The DFT code and BoltzTraP2 26.3.1", "known_error": "In our tests on 28 metals, its plasma frequencies missed the measured ones by 13% in the median and were mostly too high, most of all in the magnets Fe and FeSn, at 1.7 and 2.6 times the measured."}, "notes": ["BoltzTraP2 interpolated the bands from 1024 irreducible k-points. The sums over the Fermi surface are at 300 K, without spin–orbit coupling. The plasma frequency is Drude's, unscreened. All electrons are taken to have one mean free path λ, which isn't calculated. Correlations that make electrons heavier are left out."], "structure": {"cell": {"a": 8.458, "c": 20.783}, "sites": [["La", "6c", 0, 0, 0.2439], ["La", "18h", 0.1642, 0.8358, 0.0879], ["As", "3a", 0, 0, 0], ["Se", "9e", 0.5, 0, 0], ["S", "3b", 0, 0, 0.5], ["S", "9d", 0.5, 0, 0.5]], "relaxed_in": "r²SCAN+rVV10", "starting_structure": "a calculated one from the Alexandria database"}, "values": {"plasma_frequency_eV": 3.37, "rms_fermi_velocity_1e5_m_per_s": 5.0, "resistivity_times_mean_free_path_1e-16_ohm_m2": 23.0, "lowest_plasma_frequency_eV": 2.95, "highest_plasma_frequency_eV": 3.56, "resistivity_times_mean_free_path_along_best_axis_1e-16_ohm_m2": 20.9, "resistivity_times_mean_free_path_along_worst_axis_1e-16_ohm_m2": 28.8}, "ground_state": {"method": "r²SCAN+rVV10", "program": "dft", "energy_above_hull_meV_per_atom": 5, "magnetic_order": "none"}, "notes_on_the_results": {"notes": ["The plasma frequency is 3.56 eV in the ab plane and 2.95 along c, with a root mean square of 3.37. On their own k-mesh, these sums have 0.47 states per eV and atom at the Fermi level.", "The resistivity times λ is 20.9 × 10⁻¹⁶ Ω m² in the ab plane and 28.8 along c, with a harmonic mean of 23.0."]}, "run_times": {"this_property": ["r²SCAN+rVV10 single point with band energies, 9 runs (16 atoms, 5×5×5 k-mesh): from 14 s (bands at 32 k-points) to 1.7 min (bands at 1,024 k-points) on 16 vCPUs (AMD EPYC), summing to 6.8 min.", "BoltzTraP2, band interpolation and Boltzmann transport, 5 runs (16 atoms, 8 bands): from 3 s (32 irreducible k-points) to 10 s (1,024 irreducible k-points) on 4 vCPUs (AMD EPYC), summing to 24 s.", "Together these used 1.8 vCPU-hours."]}}